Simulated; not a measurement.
{"formula": "Ca2AsN3", "space_group": "Cmce", "property": "relaxed structure and formation energy", "method": {"name": "r²SCAN", "program": "dft", "known_error": "On compounds other than oxides and halides in our tests, it missed measured formation enthalpies by 0.06 eV per atom and volumes by 1.6% on average. Its competing phases and elements may have used any of our builds. Put on one zero, their energies agreed within 0.13 meV per atom in nine of ten, but about one magnetic run in fifty ended in another state."}, "notes": ["A learned potential took the relaxation's first steps, and DFT finished it. No distortion of lower symmetry was looked for, except any that an order of spins or orbitals brings, so the crystal may be unstable against one.", "The hull is built from a list of measured and predicted phases of these elements, in the same method. Most of those were relaxed by a learned potential and then loosely by DFT, which in a few left the potential's cell as it was.", "A label such as Ca1 counts that element's sites, in the structure's order.", "The formation energy is relative to fcc Ca, black As (not its usual form) and N₂ molecules.", "Our list of phases has no other structure of this formula, so none was compared.", "The gap in r²SCAN is typically 20 to 30% too narrow, by our tests."], "values": {"formation_energy_eV_per_atom": -0.808, "energy_above_hull_meV_per_atom": 0, "cohesive_energy_eV_per_atom": 4.37, "band_gap_eV": 3.19, "gap_is_direct": true, "least_direct_gap_eV": 3.19, "density_g_per_cm3": 3.97, "volume_Å3_per_atom": 13.74, "magnetic_order": "none", "dimensions_of_bonding": 3, "is_polar": false, "nearest_neighbours_Å": {"As–N": 1.77, "Ca–N": 2.38}, "neighbours": {"Ca1": "7 N at 2.38 to 3.07 Å and 2 As at 3.11 and 3.15 Å [2 more N at 3.38 Å]", "Ca2": "7 N at 2.44 to 2.76 Å and 1 As at 2.93 Å [2 more As at 3.15 Å]", "As": "4 N (2 at 1.77 and 2 at 1.82 Å) and 5 Ca (1 at 2.93, 1 at 3.11 and 3 at 3.15 Å)", "N1": "2 As at 1.82 Å (137° apart) and 4 Ca (2 at 2.50 and 2 at 3.07 Å)", "N2": "1 As at 1.77 Å and 5 Ca at 2.44 to 2.75 Å", "N3": "1 As at 1.77 Å and 5 Ca at 2.38 to 2.76 Å"}, "shortest_distances_of_other_pairs_Å": {"Ca–Ca": 3.34}, "lowest_mixture_of_other_formulas": [{"formula": "N2", "space_group": "Pa-3", "share_of_atoms": 0.417, "formation_energy_eV_per_atom": -0.016, "structure_is_from": "the Materials Project"}, {"formula": "Ca3AsN", "space_group": "Pnma", "share_of_atoms": 0.417, "formation_energy_eV_per_atom": -1.296, "structure_is_from": "the Materials Project"}, {"formula": "CaAs", "space_group": "P-62m", "share_of_atoms": 0.167, "formation_energy_eV_per_atom": -1.288, "structure_is_from": "the Materials Project"}], "energy_above_that_mixture_meV_per_atom": -47}, "structure": {"cell": {"a": 5.425, "b": 10.649, "c": 11.412}, "sites": [["Ca", "8f", 0, 0.0419, 0.1443], ["Ca", "8f", 0, 0.1355, 0.5738], ["As", "8f", 0, 0.2464, 0.3387], ["N", "8e", 0.25, 0.3092, 0.25], ["N", "8f", 0, 0.0815, 0.3582], ["N", "8f", 0, 0.1558, 0.9646]], "relaxed_in": "r²SCAN", "before_relaxation": {"source": "a guess, made by putting other elements into another crystal's structure, and relaxing or resizing it with learned potentials", "space_group": "Cmce", "cell": {"a": 5.453, "b": 10.673, "c": 11.435}, "sites": [["Ca", "8f", 0, 0.0433, 0.1431], ["Ca", "8f", 0, 0.1348, 0.575], ["As", "8f", 0, 0.2449, 0.3387], ["N", "8e", 0.25, 0.3067, 0.25], ["N", "8f", 0, 0.0802, 0.3589], ["N", "8f", 0, 0.1565, 0.9639]]}}, "notes_on_the_results": {"notes": ["Through its 7 N, Ca1 shares faces with 5 Ca and 1 As, edges with 3 Ca, and corners with 5 Ca and 6 As. Through its 7 N, Ca2 shares faces with 3 Ca, edges with 5 Ca and 4 As, and corners with 7 Ca and 1 As. Through its 4 N, As shares a face with 1 Ca, edges with 4 Ca, and corners with 7 Ca and 2 As (As–N–As 137°).", "The relaxed crystal is itself among the listed phases, one built by analogy with a form of Ca₂PN₃.", "No moments survive from a start with parallel spins.", "The band gap is direct, at the zone-boundary point k = (0, 1, 0). The valence bands are as high at a point near k = (0, 0.67, 0), to within 0.01 eV. Here k is in the reciprocal axes of the conventional cell."]}, "run_times": {"relaxation_and_ground_state": ["The learned potential PET-MAD, first guess at the structure, which DFT may not use (24 atoms): 14 s on 4 vCPUs (AMD EPYC).", "r²SCAN single point (24 atoms, 30 k-points, spin-polarised): 24 s on 4 vCPUs (AMD EPYC).", "r²SCAN single point (24 atoms, 144 k-points): 10 s on 16 vCPUs (AMD EPYC).", "r²SCAN relaxation (24 atoms, 30 k-points, 6 steps): 10 s on 16 vCPUs (AMD EPYC).", "r²SCAN single point with band energies (24 atoms, 30 k-points, bands at 57 k-points): 11 s on 16 vCPUs (AMD EPYC).", "r²SCAN single point with band energies (24 atoms, 30 k-points, bands at 11 k-points): 18 s on 4 vCPUs (AMD EPYC).", "Together these used 12 vCPU-minutes."]}}